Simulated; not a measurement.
{"formula": "Cs2Gd2Se3S", "space_group": "P3m1", "property": "relaxed structure and formation energy", "method": {"name": "r²SCAN+rVV10", "program": "dft"}, "notes": ["A learned potential took the relaxation's first steps, and DFT finished it. No distortion of lower symmetry was looked for, except any that an order of spins or orbitals brings, so the crystal may be unstable against one.", "The hull is built from a list of measured and predicted phases of these elements, in the same method. Most of those were relaxed by a learned potential and then loosely by DFT, which in a few left the potential's cell as it was.", "A label such as Cs1 counts that element's sites, in the structure's order.", "Our list of phases has no other structure of this formula, so none was compared.", "Its gap is called direct or indirect in the zone of the magnetic cell, which is twice as large as the crystal's primitive cell and folds its bands.", "The gap in r²SCAN+rVV10 is typically 20 to 30% too narrow, by our tests.", "r²SCAN+rVV10 can choose the wrong magnetic order, or give one to a crystal that really has none."], "structure": {"cell": {"a": 4.215, "c": 16.47}, "sites": [["Cs", "1a", 0, 0, 0], ["Cs", "1b", "1/3", "2/3", 0.4928], ["Gd", "1c", "2/3", "1/3", 0.239], ["Gd", "1c", "2/3", "1/3", 0.7466], ["Se", "1a", 0, 0, 0.3358], ["Se", "1a", 0, 0, 0.6507], ["Se", "1b", "1/3", "2/3", 0.8429], ["S", "1b", "1/3", "2/3", 0.1527]], "relaxed_in": "r²SCAN+rVV10", "before_relaxation": {"source": "a calculated one from the Open Quantum Materials Database", "space_group": "P3m1", "cell": {"a": 4.257, "c": 16.595}, "sites": [["Cs", "1a", 0, 0, 0], ["Cs", "1b", "1/3", "2/3", 0.4912], ["Gd", "1c", "2/3", "1/3", 0.2386], ["Gd", "1c", "2/3", "1/3", 0.7454], ["Se", "1a", 0, 0, 0.3347], ["Se", "1a", 0, 0, 0.6501], ["Se", "1b", "1/3", "2/3", 0.8411], ["S", "1b", "1/3", "2/3", 0.1534]]}}, "values": {"formation_energy_eV_per_atom": -2.042, "energy_above_hull_meV_per_atom": 3, "cohesive_energy_eV_per_atom": 4.71, "band_gap_eV": 2.17, "gap_is_direct": true, "least_direct_gap_eV": 2.17, "density_g_per_cm3": 5.57, "volume_Å3_per_atom": 31.67, "magnetic_order": "antiferromagnetic", "kind_of_order_is_decided_in_this_method": true, "net_moment_μB_per_formula_unit": 0.0, "dimensions_of_bonding": 3, "is_polar": true, "nearest_neighbours_Å": {"Gd–S": 2.82, "Gd–Se": 2.9, "Cs–S": 3.5, "Cs–Se": 3.55}, "neighbours": {"Cs1": "3 S at 3.50 Å and 3 Se at 3.55 Å [CsS₃Se₃ trigonal prism]", "Cs2": "6 Se (3 at 3.55 and 3 at 3.56 Å) [distorted CsSe₆ trigonal prism]", "Gd1": "3 S at 2.82 Å and 3 Se at 2.91 Å [GdS₃Se₃ octahedron, angles 85 to 97°]", "Gd2": "6 Se at 2.90 Å [GdSe₆ octahedron, angles 87 to 93°]", "Se1, Se2 and Se3": "3 Gd at 2.90 to 2.91 Å and 3 Cs at 3.55 to 3.56 Å", "S": "3 Gd at 2.82 Å and 3 Cs at 3.50 Å"}, "lowest_mixture_of_other_formulas": [{"formula": "CsGdSe2", "space_group": "P6_3/mmc", "share_of_atoms": 0.75, "formation_energy_eV_per_atom": -2.014, "structure_is_by_analogy": true}, {"formula": "CsGdS2", "space_group": "P6_3/mmc", "share_of_atoms": 0.25, "formation_energy_eV_per_atom": -2.139}], "energy_above_that_mixture_meV_per_atom": 3}, "notes_on_the_results": {"notes": ["Through its 3 Se and 3 S, Gd1 shares edges with 6 Gd. Through its 6 Se, Gd2 shares edges with 6 Gd. That count leaves out Cs.", "The formation energy is relative to bcc Cs, ferromagnetic hcp Gd, trigonal Se and orthorhombic S₈.", "The relaxed crystal is itself among the listed phases, one from OQMD."], "on_the_method": {"known_error": "On compounds with a large volume per atom in our tests, it missed measured formation enthalpies by 0.06 eV per atom and volumes by 1.7% on average. Its competing phases and elements may have used any of our builds. Put on one zero, their energies agreed within 0.13 meV per atom in nine of ten, but about one magnetic run in fifty ended in another state."}}, "run_times": {"relaxation_and_ground_state": ["The learned potential PET-OMat, first guess at the structure, which DFT may not use (8 atoms): 9 s on 4 vCPUs (AMD EPYC).", "r²SCAN+rVV10 single point, 10 runs (spin-polarised): from 11 s (8 atoms, 36 k-points, light settings) to 27 s (16 atoms, 18 k-points, light settings) on 4 vCPUs (AMD EPYC), summing to 2.8 min.", "r²SCAN+rVV10 single point, 8 runs (spin-polarised): from 11 s (16 atoms, 36 k-points, light settings) to 92 s (32 atoms, 72 k-points) on 16 vCPUs, summing to 3.7 min.", "r²SCAN+rVV10 relaxation (8 atoms, 36 k-points, spin-polarised, 5 steps): 31 s on 4 vCPUs (AMD EPYC).", "r²SCAN+rVV10 single point with band energies, 2 runs (16 atoms, 144 k-points, spin-polarised): 43 s (bands at 10 k-points) and 53 s (bands at 55 k-points) on 16 vCPUs.", "Together these used 99 vCPU-minutes."]}}